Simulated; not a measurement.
{"formula": "KEuW2O8", "space_group": "C2/c", "property": "Bader charges", "method": {"name": "r²SCAN, with Bader's analysis of the density", "program": "our DFT code", "known_error": "In our tests on over 100 crystals, our DFT code's and VASP's mean charges of an element differed by 0.01 e in the median, and by about 0.3 e at most, in perchlorates, where our DFT code's match a calculation with all the electrons."}, "notes": ["Sites are numbered by element in the order of the structure's list, and are given only where an element's atoms differ by 0.05 e or more.", "A Bader charge is not an oxidation state: in a salt it's usually smaller, and in an alloy it also counts how the atoms share the space.", "Our own script averages the atoms' charges, and gives any maximum of the density on a bond between two like atoms of a non-metal or metalloid to those atoms.", "The values leave out spin–orbit coupling.", "The remaining notes are on the crystal's structure and ground state.", "r²SCAN puts Eu's filled 4f levels too high, which narrows the gap of a compound of divalent Eu or closes it, and its volume can be 5% too small. It also binds trivalent Eu too weakly, by about 0.6 eV for each Eu atom beyond its usual error, in our test against measurement.", "Beside the open 4f shell of trivalent Ce, Eu or Yb, the gap in r²SCAN usually opens at the 4f levels, and was 4 to 8 times too narrow in our tests on five oxides.", "r²SCAN can choose the wrong magnetic order, or give one to a crystal that really has none."], "caution": "The crystal's structure or ground state is in some doubt; see the notes after the results.", "values": {"mean_charges_e": {"K": 0.89, "Eu": 2.21, "W": 3.08, "O": -1.16}, "charges_of_unlike_sites_e": {"O1": -1.24, "O2": -1.11, "O3": -1.11, "O4": -1.16}, "mean_basin_volumes_Å3": {"K": 19.0, "Eu": 14.6, "W": 9.2, "O": 13.8}}, "structure": {"cell": {"a": 10.771, "b": 10.515, "c": 7.597, "beta": 130.9}, "sites": [["K", "4e", 0, 0.202, 0.25], ["Eu", "4e", 0, 0.7727, 0.25], ["W", "8f", 0.1952, 0.5007, 0.7352], ["O", "8f", 0.0235, 0.3933, 0.9725], ["O", "8f", 0.1289, 0.0805, 0.6877], ["O", "8f", 0.19, 0.4271, 0.4425], ["O", "8f", 0.2266, 0.1559, 0.131]], "relaxed_in": "r²SCAN", "starting_structure": "a calculated one from the Materials Project"}, "ground_state": {"method": "r²SCAN", "program": "our DFT code", "energy_above_hull_meV_per_atom": 0, "magnetic_order": "antiferromagnetic"}, "notes_on_the_results": {"notes": ["The remaining notes are on the crystal's structure and ground state.", "Its Eu has a moment of about 6 μB, which marks it as trivalent, or nearly so. The real trivalent ion has no moment in its ground state, since its orbital moment, which is left out here, cancels its spin. r²SCAN also puts its one empty majority-spin 4f level at or just above the Fermi level, which closes any real gap or makes it far too narrow.", "In its magnetic order, a distortion strains the crystal by up to 0.7% and shifts atoms by up to 0.06 Å, which is averaged out in the structure that is given."]}, "run_times": {"this_property": ["Our DFT code, r²SCAN single point with Bader charges (48 atoms, 64 k-points, spin-polarised): 3.0 min on 16 vCPUs (AMD EPYC)."]}}